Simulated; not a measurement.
{"formula": "Fr2SeBr4Cl2", "space_group": "I4/mmm", "property": "refractive index and optical absorption", "method": {"name": "r²SCAN+rVV10 by independent particles, moved to HSE06's gap, without excitons, local fields, phonons or spin–orbit coupling", "program": "dft", "known_error": "In our tests on 54 crystals with direct gaps over 1.2 eV, it missed the refractive index measured below the gap by 3% on average, while Abbe numbers were about a quarter too high, and absorption near the edge was often only half the measured."}, "notes": ["The onsets share the error of HSE06's gap. In our tests on 150 semiconductors to which it gave 1 to 4 eV, HSE06 missed the measured gap by 0.3 eV on average, and was up to about 1 eV too narrow in ionic ones.", "Coordinates of k are in the reciprocal axes of the conventional cell.", "The remaining notes are on the crystal's structure and ground state.", "Nearly all the compounds of Fr from which the hull is built are copies of like elements' compounds, so a missing competing phase is likelier than usual.", "The gap of a halide in r²SCAN+rVV10 is typically 25 to 35% too narrow, by our tests."], "caution": "Some of these results are doubtful; see the notes after them.", "values": {"refractive_index_at_long_wavelengths": 2.2, "electronic_permittivity": 4.85, "refractive_index_at_589_nm": 2.41, "refractive_index_at_589_nm_by_polarisation": {"across c": 2.51, "along c": 2.19}, "birefringence_at_long_wavelengths": 0.188, "birefringence_at_589_nm": 0.314, "abbe_number": 6.3, "onset_of_direct_absorption_at_1_per_μm_eV": 2.96, "onset_above_band_gap_eV": 0.36, "onset_of_direct_absorption_at_10_per_μm_eV": 3.06, "direct_absorption_at_589_nm_per_μm": 0, "efficiency_of_an_ideal_solar_cell_0.5_μm_thick_by_direct_absorption_percent": 4.3}, "structure": {"cell": {"a": 7.479, "c": 10.872}, "sites": [["Fr", "4d", 0, 0.5, 0.25], ["Se", "2a", 0, 0, 0], ["Br", "8h", 0.245, 0.245, 0], ["Cl", "4e", 0, 0, 0.2236]], "relaxed_in": "r²SCAN+rVV10", "starting_structure": "a guess, made by putting other elements into another crystal's structure, with its cell estimated from like compounds, by learned potentials and a fit to DFT's volumes"}, "ground_state": {"method": "r²SCAN+rVV10", "program": "dft", "energy_above_hull_meV_per_atom": 3, "magnetic_order": "none"}, "notes_on_the_results": {"notes": ["Every transition is moved up by 0.59 eV, which makes the least direct gap 2.96 eV, as in HSE06. The band gap in HSE06 is 2.61 eV, and without phonons nothing is absorbed between the two.", "The transition across r²SCAN+rVV10's least direct gap, at the zone-boundary point k = (0.5, 0, 0.5), is weak: its Kane energy 2|p|²/m is 0.90 eV, as a mean over polarisations (1.3 across c and 0.00 along c). The first transition at that point whose mean Kane energy is 1 eV or more lies 0.09 eV higher.", "Some polarisation reaches 1 per μm at 2.96 eV, and at 3.05 eV all of them do, a spread of 0.09 eV. By axis, it is first reached at 2.96 eV across c and 3.05 eV along c.", "Up to 10 eV, the mean ε₂, smoothed by 0.1 eV, has peaks of 6.3 at 3.4 eV and 8.7 at 4.2 eV.", "Sunlight (AM1.5G) offers 5.0 mA/cm² above the band gap of 2.61 eV, of which a film 500 nm thick on a mirror, with no reflection at its front, absorbs 2.1 by direct transitions. With only the radiative loss of a perfect absorber with that gap, a film's efficiency would be 4.3%. With so indirect a gap a real film also absorbs with a phonon's help, as silicon does, and could be far more efficient.", "Spin–orbit coupling, which is left out, narrows the least direct gap by 0.12 eV, and may move the onsets by as much."]}, "run_times": {"this_property": ["HSE06 single point with band energies (9 atoms, 3×3×3 k-mesh, bands at 5 k-points): 8 s on 16 vCPUs (AMD EPYC).", "r²SCAN+rVV10 single point with independent-particle optics, 2 runs (9 atoms, 75 k-points): 60 s (1 k-point for the optics, 19 empty bands) and 3.3 min (53 empty bands, k·p interpolation between the k-points) on 4 vCPUs (Intel Xeon).", "Together these used 19 vCPU-minutes."]}}